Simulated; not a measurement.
{"formula": "Mn(BH4)2", "space_group": "I4_1/acd", "property": "band gap and magnetic moments under pressure", "method": {"name": "r²SCAN, from cells of slightly less and more volume with the shape and atoms relaxed, at 0 K", "program": "dft", "known_error": "In our tests of r²SCAN on nine mostly stiff crystals without moments, the gap's dE/d ln V was on average 1.0 eV from the measured one and its dE/dP 7 meV per GPa, though a soft crystal's error per GPa can be many times that, and those tests say nothing of a magnet's slopes."}, "notes": ["The remaining notes are on the crystal's structure and ground state.", "r²SCAN can choose the wrong magnetic order, or give one to a crystal that really has none."], "caution": "The crystal's structure or ground state is in some doubt; see the notes after the results.", "values": {"gap_slope_with_pressure_meV_per_GPa": -92.4, "gap_slope_with_log_volume_eV": 2.75, "least_direct_gap_slope_with_log_volume_eV": 2.75, "log_moment_slope_with_log_volume": 0.07, "hydrostatic_bulk_modulus_GPa": 29.8}, "structure": {"origin_choice": 2, "cell": {"a": 7.661, "c": 12.021}, "sites": [["Mn", "8a", 0, 0.25, 0.375], ["B", "16e", 0.0209, 0, 0.25], ["H", "32g", 0.0748, 0.0073, 0.8317], ["H", "32g", 0.1149, 0.1275, 0.2376]], "relaxed_in": "r²SCAN", "starting_structure": "a calculated one from the Materials Project"}, "ground_state": {"method": "r²SCAN", "program": "dft", "energy_above_hull_meV_per_atom": 0, "band_gap_eV": 3.5, "magnetic_order": "antiferromagnetic"}, "notes_on_the_results": {"notes": ["With 2% less and more volume (steps of 0.02 in ln V), and the shape and atoms relaxed, in the same magnetic order, the pressure changes by +0.61 and −0.58 GPa, which is a bulk modulus of 29.8 GPa. Each 1% of volume changes a by 0.49% and c by 0.01%.", "The r²SCAN gap changes by −55 meV when squeezed and by +55 meV when stretched, so dE/d ln V is 2.75 eV and dE/dP is −92.4 meV per GPa.", "The gap stays direct, so the least direct gap has nearly the same slope.", "The integral of the spin density's size, which is 0.44 μB per atom, changes by −0.15% when squeezed and by +0.15% when stretched, so d ln m/d ln V is 0.07.", "The remaining notes are on the crystal's structure and ground state.", "The crystal's relaxation began in space group Fddd with 44 atoms in the primitive cell, and ended within 0.03 Å of the higher symmetry of space group I4_1/acd.", "Without a U, the gap in r²SCAN of a compound with moments on an open d shell can be several times too narrow."]}, "run_times": {"this_property": ["r²SCAN relaxation in a fixed cell, 6 runs (44 atoms, 5×5×5 k-mesh, spin-polarised): from 26 s (1 step) to 56 s (4 steps) on 16 vCPUs, summing to 4.0 min.", "r²SCAN single point with band energies, 3 runs (44 atoms, 5×5×5 k-mesh, bands at 24 k-points, spin-polarised): 21 to 27 s each on 16 vCPUs (Intel Xeon), summing to 72 s.", "Together these used 83 vCPU-minutes."]}}